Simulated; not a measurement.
{"formula": "NaBr", "space_group": "Fm-3m", "property": "the electronic permittivity and Born charges in a chosen functional, on the same structure", "method": {"name": "the electrons' response, starting from the crystal as relaxed in r²SCAN+rVV10", "program": "our DFT code", "settings": {"functional": "pbesol"}, "run_in": "PBEsol", "as_run": ["Our DFT code calculated the response to a field by perturbation theory in PBEsol, on the structure from r²SCAN+rVV10."], "by_quantity": ["birefringence: PBEsol, on the structure from r²SCAN+rVV10, of the electrons alone, at long wavelengths; in size", "electronic permittivity: PBEsol, on the structure from r²SCAN+rVV10", "refractive index: PBEsol, on the structure from r²SCAN+rVV10, of the electrons alone, at long wavelengths"], "in_general": "Perturbation theory in the chosen functional, with no U, gives the electrons' response to a uniform field, with local fields and exchange and correlation. The structure and magnetic order stay the ground state's, so a difference between functionals is the electrons' alone. Against about 20 crystals' measurements, the mean permittivity in PBEsol was typically 10% high, in r²SCAN 4% high and in HSE06 2% off, more at narrow gaps. Our DFT code, or in a repeat VASP, gives the permittivity and the Born charges, and our own scripts impose the crystal's symmetry and the charges' sum rule, and take square roots for the indices."}, "notes": ["Our DFT code calculated the response to a field by perturbation theory in PBEsol, on the structure from r²SCAN+rVV10."], "structure": {"cell": {"a": 5.897}, "sites": [["Na", "4a", 0, 0, 0], ["Br", "4b", 0.5, 0.5, 0.5]], "relaxed_in": "r²SCAN+rVV10", "starting_structure": "a measured one from the Crystallography Open Database"}, "values": {"electronic_permittivity_in_PBEsol": 2.96, "refractive_index_in_PBEsol": 1.719, "birefringence_in_PBEsol": 0}, "notes_on_the_results": {"notes": ["Electronic permittivity ε∞, with the ions held: 2.96. Well below the gap and above the vibrations, the mean gives a refractive index of 1.719.", "Born charges in e, as means over directions: Na +1.12, Br −1.12."]}, "run_times": {"this_calculation": ["Our DFT code, PBEsol single point (2 atoms, 6×6×6 k-mesh): 1 s on 4 vCPUs (Intel Xeon).", "Our DFT code, PBEsol DFPT permittivity and Born charges with their ground state (2 atoms, 6×6×6 k-mesh, 6×6×6 k-mesh for the field's response in a reduced basis): 5 s on 4 vCPUs (Intel Xeon).", "Together these used 24 vCPU-seconds."]}}